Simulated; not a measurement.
{"formula": "LiBaGaSb2", "space_group": "I-4m2", "property": "electric field gradients and quadrupole couplings", "method": {"name": "r²SCAN+rVV10", "program": "dft", "known_error": "In our tests on 74 crystals, 83 quadrupole couplings of various elements lay typically 10% from the measured ones, and within 25% four times in five, though small ones can be far off."}, "notes": ["The gradients are for atoms at rest. Vzz is the tensor's principal value of largest size. A coupling is the size of eQVzz/h, for the isotope's tabulated quadrupole moment Q (Stone, IAEA, INDC(NDS)-0833, 2021).", "Spin–orbit coupling is left out, which can move the gradients at and beside Sb. In our tests it moved some heavy elements' by next to nothing, and Bi's in Bi₂Se₃ by over half.", "The remaining notes are on the crystal's structure and ground state.", "With spin–orbit coupling a gap in r²SCAN+rVV10 is usually too narrow, so it needn't be nearer the real one than the gap without."], "caution": "The crystal's structure or ground state is in some doubt; see the notes after the results.", "structure": {"cell": {"a": 4.376, "c": 14.396}, "sites": [["Li", "2a", 0, 0, 0], ["Ba", "2c", 0, 0.5, 0.25], ["Ga", "2b", 0, 0, 0.5], ["Sb", "4f", 0, 0.5, 0.6163]], "relaxed_in": "r²SCAN+rVV10", "starting_structure": "a calculated one from the Alexandria database"}, "values": {"sites": {"Li": {"Vzz_1e21_V_per_m2": -0.063, "asymmetry": 0.0, "isotope": "7Li", "quadrupole_coupling_size_MHz": 0.061, "highest_NQR_line_MHz": 0.03}, "Ba": {"Vzz_1e21_V_per_m2": 0.53, "asymmetry": 0.0, "isotope": "137Ba", "quadrupole_coupling_size_MHz": 3.01, "highest_NQR_line_MHz": 1.5}, "Ga": {"Vzz_1e21_V_per_m2": 1.12, "asymmetry": 0.0, "isotope": "69Ga", "quadrupole_coupling_size_MHz": 4.62, "highest_NQR_line_MHz": 2.31}, "Sb": {"Vzz_1e21_V_per_m2": -28.0, "asymmetry": 0.42, "Vzz_axis": "at right angles to c", "isotope": "121Sb", "quadrupole_coupling_size_MHz": 368, "highest_NQR_line_MHz": 107}}}, "ground_state": {"method": "r²SCAN+rVV10", "program": "dft", "energy_above_hull_meV_per_atom": 13, "magnetic_order": "none"}, "notes_on_the_results": {"notes": ["By Löwdin's projections, Sb's p orbital along the axis of Vzz holds 1.52 electrons, and the two across it 1.16 each on average. These counts move charge from anions to cations, so they compare only between sites with like neighbours, and to about 0.03 electron. In our tests such counts followed large changes of a gradient, but not always those of about 10%.", "The remaining notes are on the crystal's structure and ground state.", "In r²SCAN+rVV10, a gap as narrow as this crystal's is often half the real one, or less."]}, "run_times": {"this_property": ["r²SCAN+rVV10 single point with electric field gradients (5 atoms, 288 k-points): 13 s on 4 vCPUs (Intel Xeon).", "r²SCAN+rVV10 single point (5 atoms, 288 k-points): 16 s on 4 vCPUs (Intel Xeon).", "Together these used 1.9 vCPU-minutes."]}}